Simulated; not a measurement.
{"formula": "Ti3O", "space_group": "P-31c", "property": "vacancy", "of": {"defect": "Ti vacancy", "charge": 0}, "method": {"name": "r²SCAN supercell, relaxed in a fixed cell", "program": "dft", "known_error": "In 25 pure metals the vacancy's energy was 0.3 eV from the measured one on average and up to 1.1 eV off; no alloy or metallic compound was checked, and of magnetic compounds only two oxides, whose O vacancies were 0.3 and 0.9 eV too high."}, "notes": ["It is in a supercell of 64 atoms that repeats every 9.5 Å.", "In the compound the chemical potential of Ti is at most its element's, and wherever it is lower, the vacancy costs less by as much."], "structure": {"cell": {"a": 5.133, "c": 9.468}, "sites": [["Ti", "12i", -0.0067, 0.3272, 0.6174], ["O", "2a", 0, 0, 0.25], ["O", "2c", "1/3", "2/3", 0.25]], "relaxed_in": "r²SCAN", "starting_structure": "a measured one from the Crystallography Open Database"}, "values": {"formation_energy_with_its_atom_put_in_its_element_eV": 2.98, "the_same_with_no_atom_moved_eV": 3.29, "element_as": "ω-Ti (space group P6/mmm, lower in r²SCAN than its usual form)", "change_of_net_moment_muB": 0.0}, "ground_state": {"method": "r²SCAN", "program": "dft", "energy_above_hull_meV_per_atom": 0, "magnetic_order": "none"}, "notes_on_the_results": {"notes": ["Relaxing moves the nearest atoms: 2 O by 0.10 Å outwards on average.", "A learned potential (PET-OMat) gave DFT its first guess, and found no other low minimum by pushing the atoms around this vacancy."]}, "run_times": {"this_property": ["The learned potential PET-OMat, relaxations of a supercell with a vacancy (63 atoms, 1 defect position): 16 s on 16 vCPUs (AMD EPYC).", "r²SCAN relaxation in a fixed cell, 2 runs (3×3×3 k-mesh): 4.6 min (64 atoms, 4 steps) and 5.6 min (63 atoms, 5 steps) on 16 vCPUs (AMD EPYC).", "r²SCAN single point, 5 runs: from 7 s (16 atoms, 864 k-points) to 28 min (63 atoms, 6×6×6 k-mesh) on 16 vCPUs, summing to 58 min.", "r²SCAN single point (16 atoms, 108 k-points): 11 s on 4 vCPUs (Intel Xeon).", "Together these used 18 vCPU-hours.", "Its runs, timed or not, include those on the perfect crystal, but not any shared ones behind its element's energy."]}}